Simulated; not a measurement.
{"material": "I4/mmm NbGa₃(112) on Im-3m Ta(100)", "family": "joints between two conductors", "design": {"substrate": "Ta", "film": "NbGa3", "fit": 1}, "method": "One abrupt interface between two stoichiometric slabs in vacuum, at 0 K, with the film strained to the substrate. Indices are on the axes of each space group's standard setting. Each crystal was relaxed beforehand in r²SCAN+rVV10 in VASP. The learned potential PET-MAD ranked its faces and endings, and with D3 chose the arrangement, and but for magnetic metals and some other magnets set the film's thinning and inner displacements and each slab's far face, which DFT holds as they are. r²SCAN+rVV10 in our DFT code (PAW, 480 eV, dipole correction) relaxed up to 6 Å on each side of the interface, and the same atoms of each slab alone, for up to three pairs of endings. The values are those of the pair with the highest work of separation less the cost of its two cuts, which is the potential's less what the bare slabs gain in DFT.", "check_against_measurements": {"summary": "The works were compared with published values for 30 pairs. The 6 pairs of solid elements, whose values rest on estimated surface energies, were 0.27 J/m² off (root mean square), but the 24 of a metal on a carbide, nitride or boride, mostly measured as liquid drops and then raised by 28% (the median by which the solid metals' calculated surface energies exceed their liquids' measured surface tensions), were 1.3 J/m² too high on average, and their differences hardly beat predicting none (1.15 against 1.26 J/m²). The work functions of 41 faces, nearly all of elements, were 0.31 eV off, and 0.11 eV too low on average. Works between other compounds, and the distance, are unchecked. About a fifth of the library was added after this comparison: most of its magnets, ordered alloys and semimetals, every crystal of over 24 atoms, and those with Pr, Nd or a noble gas.", "properties": {"work of separation": {"bar": "missed, with an error in a change of 1.18 J/m², against a bar of 0.45 and 1.44 for predicting no change", "least_change_taken_as_resolved": "1.45 J/m²"}, "contact potential": {"bar": "missed, with an error in a change of 0.41 eV, against a bar of 0.30 and 0.82 for predicting no change", "least_change_taken_as_resolved": "0.45 eV"}}}, "warnings": ["Nothing tests how far the two crystals would react in time, or whether this interface could be grown. Other faces, endings or oxygen contents can give very different values."], "caution": "Some of these results are doubtful; see the notes after them.", "substrate": {"formula": "Ta", "space_group": "Im-3m", "lattice_lengths_A": [3.294, 3.294, 3.294], "face": "(100)", "cells_in_the_ending": 1, "outer_planes_before_relaxing": "Ta, Ta at 1.6 Å", "bare_work_function_eV": 3.93}, "film": {"formula": "NbGa3", "space_group": "I4/mmm", "lattice_lengths_A": [3.779, 3.779, 8.69], "face": "(112)", "cells_in_the_ending": 1, "outer_planes_before_relaxing": "NbGa₃, NbGa₃ at 2.3 Å", "on_the_relaxed_bare_face": "each element's outermost atom lies at a depth of 0.0 Å for Ga and 0.5 Å for Nb", "note": "The lattice lengths are the unstrained crystal's, and the bare levels the strained film's.", "bare_work_function_eV": 4.41}, "fit": "2 cells of NbGa₃(112) on 5 of Ta(100), with [3-1-1] along [02-1], in 54.3 Å² and 83 atoms; the film is strained by +2.1% and −2.5% in the plane and +0.1% along its normal", "values": {"work_of_separation_J_per_m2": 3.59, "shortest_distance_across_A": 2.65, "contact_potential_eV": 0.49}, "standard_errors": {}, "definitions": {"work_of_separation_J_per_m2": "The energy to part the interface into two relaxed slabs, with the film still strained.", "shortest_distance_across_A": "The shortest distance between an atom of the substrate and one of the film.", "contact_potential_eV": "The film's work function less the substrate's, on the bare faces that join."}, "search": ["the learned potential PET-MAD, with D3's dispersion, relaxed 32 placings, and has a work of separation of 3.97 J/m² for this one", "NbGa₃ ends, before relaxing and in one cell of its face, in NbGa₃, NbGa₃ at 2.3 Å"], "other_endings": [], "bonding": "shortest distance across 2.65 Å (Ga–Ta, the film's atom first); contacts within 1.17 times their covalent radii and 0.7 Å of both atoms' shortest: Ga–Ta 36.9 per nm² at 2.65–3.30 Å, Nb–Ta 11.1 per nm² at 2.68–3.55 Å", "structure": {"cell_A": [[3.294, 6.588, 0.0], [-6.588, 3.294, 0.0], [0.0, 0.0, 38.4]], "symbols": "Ta Ta Ta Ta Ta Ta Ta Ta Ta Ta Ta Ta Ta Ta Ta Ta Ta Ta Ta Ta Ta Ta Ta Ta Ta Ta Ta Ta Ta Ta Ta Ta Ta Ta Ta Nb Ga Ga Ga Nb Ga Ga Ga Nb Ga Ga Ga Nb Ga Ga Ga Nb Ga Ga Ga Nb Ga Ga Ga Nb Ga Ga Ga Nb Ga Ga Ga Nb Ga Ga Ga Nb Ga Ga Ga Nb Ga Ga Ga Nb Ga Ga Ga", "substrate_atoms": 35, "positions_from_the_learned_potential_A": [[-3.3, 3.29, 7.28], [-1.65, 4.94, 8.72], [-3.3, 3.29, 10.39], [-1.65, 4.94, 12.07], [-3.29, 3.27, 13.7], [-1.66, 4.96, 15.36], [-3.34, 3.3, 16.82], [-3.3, 6.59, 7.28], [-1.65, 8.23, 8.72], [-3.3, 6.59, 10.39], [-1.65, 8.24, 12.07], [-3.28, 6.6, 13.71], [-1.69, 8.2, 15.42], [-3.35, 6.39, 17.07], [3.29, 6.59, 7.28], [-4.95, 4.94, 8.72], [3.29, 6.59, 10.39], [-4.94, 4.94, 12.07], [3.29, 6.58, 13.71], [-4.94, 4.98, 15.25], [-6.41, 3.49, 17.07], [-0.01, 3.29, 7.28], [1.64, 4.94, 8.72], [-0.0, 3.29, 10.39], [1.65, 4.94, 12.07], [-0.01, 3.33, 13.7], [1.72, 4.99, 15.39], [-0.03, 3.37, 16.89], [-0.01, 6.59, 7.28], [-1.65, 1.64, 8.72], [-0.0, 6.59, 10.39], [-1.65, 1.65, 12.07], [0.0, 6.59, 13.72], [-1.65, 1.61, 15.34], [-0.05, 6.62, 17.02], [-2.73, 3.88, 30.52], [-5.21, 3.07, 31.12], [-4.77, 5.98, 30.72], [-2.35, 6.78, 30.71], [-1.48, 8.34, 28.38], [-2.26, 2.46, 28.4], [-1.86, 5.43, 28.42], [-4.36, 4.6, 28.43], [-3.5, 6.16, 26.11], [0.62, 2.05, 26.11], [-3.91, 3.28, 26.11], [-1.43, 4.1, 26.11], [-5.54, 3.98, 23.85], [-3.05, 4.77, 23.85], [-1.01, 2.8, 23.86], [-3.44, 1.88, 23.72], [-2.56, 3.52, 21.54], [-5.0, 2.62, 21.52], [-4.69, 5.46, 21.68], [-2.07, 6.41, 21.64], [0.35, 2.92, 19.51], [-1.82, 1.8, 18.36], [-1.54, 4.94, 18.73], [-4.28, 4.27, 19.1], [2.21, 5.53, 30.52], [-0.27, 4.72, 31.12], [0.17, 7.63, 30.72], [-0.71, 1.83, 30.71], [0.17, 3.4, 28.38], [-3.91, 7.4, 28.4], [-0.22, 0.49, 28.42], [0.58, 6.24, 28.43], [-1.85, 1.22, 26.11], [-1.03, 6.99, 26.11], [1.03, 4.93, 26.11], [-3.08, 9.05, 26.11], [-0.59, 5.61, 23.86], [1.85, 6.51, 23.81], [-2.64, 7.7, 23.85], [1.47, 3.6, 23.85], [2.35, 5.1, 21.64], [-0.21, 4.67, 21.34], [0.4, 7.24, 20.81], [-0.62, 1.52, 21.71], [-1.51, 8.13, 18.95], [-3.62, 6.66, 19.7], [-0.2, 0.15, 19.67], [1.7, 5.03, 18.24]], "relaxed_positions_A": [[-3.3, 3.29, 7.28], [-1.65, 4.94, 8.72], [-3.3, 3.29, 10.39], [-1.65, 4.94, 12.07], [-3.29, 3.29, 13.75], [-1.66, 4.98, 15.35], [-3.34, 3.32, 16.89], [-3.3, 6.59, 7.28], [-1.65, 8.23, 8.72], [-3.3, 6.59, 10.39], [-1.65, 8.24, 12.07], [-3.28, 6.61, 13.76], [-1.68, 8.25, 15.44], [-3.36, 6.46, 17.08], [3.29, 6.59, 7.28], [-4.95, 4.94, 8.72], [3.29, 6.59, 10.39], [-4.94, 4.94, 12.07], [3.29, 6.6, 13.74], [-4.93, 4.98, 15.29], [-6.42, 3.5, 17.09], [-0.01, 3.29, 7.28], [1.64, 4.94, 8.72], [-0.0, 3.29, 10.39], [1.65, 4.94, 12.07], [-0.0, 3.34, 13.73], [1.72, 5.0, 15.41], [0.02, 3.34, 16.92], [-0.01, 6.59, 7.28], [-1.65, 1.64, 8.72], [-0.0, 6.59, 10.39], [-1.65, 1.65, 12.07], [0.01, 6.62, 13.77], [-1.64, 1.65, 15.39], [-0.05, 6.63, 16.98], [-2.77, 3.86, 30.61], [-5.25, 3.06, 31.2], [-4.81, 5.96, 30.8], [-2.4, 6.76, 30.79], [-1.52, 8.32, 28.46], [-2.3, 2.44, 28.48], [-1.91, 5.41, 28.5], [-4.4, 4.58, 28.51], [-3.54, 6.14, 26.19], [0.58, 2.03, 26.19], [-3.95, 3.26, 26.19], [-1.48, 4.09, 26.19], [-5.57, 3.97, 23.92], [-3.09, 4.77, 23.91], [-1.04, 2.81, 23.92], [-3.5, 1.89, 23.82], [-2.61, 3.51, 21.59], [-5.06, 2.64, 21.57], [-4.71, 5.48, 21.73], [-2.17, 6.4, 21.74], [0.31, 2.94, 19.55], [-1.86, 1.74, 18.45], [-1.55, 4.94, 18.66], [-4.32, 4.25, 19.2], [2.17, 5.51, 30.61], [-0.31, 4.7, 31.2], [0.13, 7.61, 30.8], [-0.75, 1.82, 30.79], [0.13, 3.38, 28.46], [-3.95, 7.38, 28.48], [-0.26, 0.47, 28.5], [0.54, 6.23, 28.51], [-1.89, 1.2, 26.19], [-1.07, 6.97, 26.19], [0.99, 4.91, 26.19], [-3.12, 9.03, 26.19], [-0.63, 5.62, 23.92], [1.8, 6.53, 23.85], [-2.68, 7.71, 23.94], [1.41, 3.6, 23.9], [2.3, 5.11, 21.69], [-0.27, 4.73, 21.33], [0.32, 7.28, 21.11], [-0.65, 1.54, 21.74], [-1.48, 8.11, 18.99], [-3.61, 6.64, 19.72], [-0.23, 0.15, 19.71], [1.69, 5.07, 18.36]], "largest_force_eV_per_A": 0.078}, "notes_on_the_results": {"warnings": ["The joined cell has rearranged, moving an atom of Ga in NbGa₃ by 1.6 Å, and another search could end elsewhere."]}, "run_times": ["structure search with the learned potential PET-MAD and D3 (83 atoms): 207 s on 16 vCPUs (AMD EPYC).", "r²SCAN+rVV10 relaxation of a slab in our DFT code, 3 runs (35 to 83 atoms): 23 to 139 s each on 16 vCPUs (AMD EPYC, Intel Xeon).", "r²SCAN+rVV10 single point of a slab in our DFT code, 3 runs (35 to 83 atoms): 27 to 271 s each on 16 vCPUs (AMD EPYC, Intel Xeon)."]}